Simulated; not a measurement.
{"material": "amorphous Zr₇₆Ta₁₃Nb₁₁ oxide", "family": "optical oxide films and glasses", "design": {"base": "Zr", "second": "Ta", "second_percent": 13, "third": "Nb", "third_percent": 11, "fourth": null, "fourth_percent": 0}, "nominal_atomic_percent": {"Nb": 3.53, "O": 67.95, "Ta": 4.17, "Zr": 24.36}, "method": "One cell of this glass, which learned potentials quenched from the melt and DFT then relaxed. One cell's values scatter about the glass's. Springs kept the hot anions from pairing. So fast a quench leaves more disorder than a real glass has, and the composition may really crystallise or unmix. VASP then calculated the cells in r²SCAN+rVV10 at one k-point, without spin. A cell counts as relaxed if no force is over 0.15 eV/Å. A learned potential proposes how the ions follow a strain or a field, and directions in which it slides are pinned. That can leave one cell's modulus a fifth too high. The moduli are Voigt's averages, an upper bound. Neighbours are counted within 1.32 times the cation's usual distance to its three nearest anions, and their means are over the cations. The mean bond length averages each kind of bond's median. The formation energy is from the elements' crystals and molecules, whose runs had their own cutoff and k-meshes, with no correction. The electrons' responses are plain r²SCAN's. The spectrum is of independent electrons on a finer mesh, with the empty bands raised by HSE06's shift. Tauc's line is fitted where α is 30,000 to 200,000 per cm, and no gap is given where it ends well below the cells' lowest transitions. The index is at 633 nm, from ε∞ in a finite field, with that spectrum's dispersion.", "check_against_measurements": {"summary": "Against measurements on dense films and bulk glasses of oxides and oxynitrides, this method's mean error, and its root-mean-square error in a change, were: density 1% low and 5% (45 cases); Young's modulus 18% low and 21% (29 cases); index 1% high and 3% (34 cases); dielectric constant κ 3% low and 37% (76 cases); Tauc gap 13% low and 23% (31 cases, and 1 with no value). Over amorphous materials of all sorts, they were 1% high and 2% for 50 bond lengths, and 1% high and 13% for 53 coordination numbers. No formation energy or thermal conductivity was compared.", "properties": {"density": {"bar": "met", "least_change_taken_as_resolved": "12%"}, "Young's modulus": {"bar": "missed, with an error in a change of 21% (23% among films), against a bar of 11% and 64% for predicting no change", "least_change_taken_as_resolved": "26%"}, "refractive index": {"bar": "missed, with an error in a change of 4.1% among films, against a bar of 3.5% and 19% for predicting no change", "least_change_taken_as_resolved": "7%"}, "dielectric constant κ": {"bar": "missed, with an error in a change of 37% (45% among films), against a bar of 15% and 90% for predicting no change", "least_change_taken_as_resolved": "57%"}, "Tauc gap": {"bar": "missed, with an error in a change of 23%, against a bar of 9% and 39% for predicting no change", "least_change_taken_as_resolved": "26%"}, "mean bond length": {"bar": "missed, with an error in a change of 2.7% among films, against a bar of 2% and 22% for predicting no change", "least_change_taken_as_resolved": "4%"}, "mean coordination number": {"bar": "missed, with an error in a change of 13% (15% among films), against a bar of 10% and 69% for predicting no change", "least_change_taken_as_resolved": "17%"}}}, "known_limit": "In the comparison with measurements, five of nine films with much La or Zr had a calculated κ of 1.6 to 1.8 times the measured one, though two of LaLuO₃ had a third too little. So a rise in κ that comes from adding either may not be real.", "atoms_in_the_cell": {"Nb": 4, "O": 70, "Ta": 4, "Zr": 25}, "density_g_per_cm3": 5.665, "youngs_modulus_gpa": 127.63, "mean_coordination": 6.394, "mean_bond_length_angstrom": 2.101, "formation_energy_ev_per_atom": -3.472, "static_dielectric_constant": 22.609, "refractive_index": 2.179, "tauc_gap_ev": 4.764, "bulk_modulus_gpa": 109.559, "shear_modulus_gpa": 48.869, "electronic_dielectric_constant": 4.57, "hse06_gap_between_levels_at_gamma_ev": 4.568, "failures": [], "structure_from_the_learned_potential": {"cubic_cell_side_angstrom": 10.983, "positions_angstrom": {"Nb": [[4.964, 6.933, 5.168], [3.037, 4.205, 6.137], [8.155, 7.041, 6.12], [8.387, 3.302, 8.42]], "O": [[6.049, 9.88, 9.775], [4.71, 0.335, 0.58], [1.956, 10.333, 0.059], [2.168, 0.9, 2.44], [1.185, 4.959, 6.549], [3.282, 9.374, 2.004], [2.407, 3.095, 4.853], [3.305, 7.643, 0.016], [2.881, 0.546, 7.302], [5.956, 7.101, 3.277], [7.883, 8.242, 2.017], [4.46, 9.859, 6.414], [5.642, 7.148, 9.151], [9.235, 8.921, 6.033], [3.606, 4.947, 7.95], [8.494, 7.345, 4.238], [10.347, 3.334, 8.207], [0.031, 4.479, 0.401], [3.827, 9.029, 8.786], [6.54, 4.095, 8.42], [6.772, 5.865, 5.783], [8.436, 2.194, 2.921], [2.058, 2.834, 0.429], [6.836, 10.578, 7.275], [7.631, 7.952, 7.738], [2.005, 6.94, 1.999], [5.01, 2.222, 2.493], [9.696, 5.946, 6.56], [7.689, 10.98, 0.885], [2.232, 5.289, 10.239], [4.302, 2.883, 6.776], [3.987, 5.268, 1.936], [0.63, 1.952, 6.422], [10.812, 0.281, 3.745], [3.635, 0.765, 4.645], [1.381, 10.049, 8.455], [8.968, 4.608, 4.066], [0.912, 8.025, 5.99], [9.388, 5.685, 1.71], [0.503, 1.187, 9.887], [1.404, 10.411, 5.547], [6.488, 4.313, 3.29], [5.512, 8.447, 0.853], [10.806, 2.822, 4.303], [6.477, 8.394, 5.462], [8.555, 10.205, 3.792], [6.8, 5.348, 1.006], [0.132, 8.571, 3.089], [3.697, 7.763, 4.15], [10.366, 8.264, 8.364], [6.347, 1.63, 5.261], [5.729, 2.781, 10.791], [4.344, 7.405, 6.864], [5.24, 1.371, 8.628], [8.83, 9.779, 9.778], [4.778, 4.976, 10.264], [0.004, 5.731, 9.045], [8.029, 1.764, 9.289], [10.691, 10.515, 0.976], [8.135, 7.165, 10.475], [0.079, 8.011, 10.981], [4.133, 5.219, 5.047], [1.016, 4.51, 2.882], [2.024, 7.355, 8.14], [5.771, 10.074, 3.231], [10.632, 1.989, 1.54], [10.262, 0.129, 7.888], [2.244, 2.665, 8.643], [8.495, 3.206, 6.416], [8.618, 4.7, 9.752]], "Ta": [[7.161, 8.956, 3.671], [1.214, 1.048, 7.993], [1.215, 1.172, 0.775], [0.31, 6.922, 7.467]], "Zr": [[7.756, 5.94, 2.853], [10.738, 9.454, 4.754], [2.057, 5.044, 1.339], [2.558, 9.262, 6.981], [5.392, 3.898, 1.515], [8.689, 9.928, 7.706], [1.274, 8.772, 1.539], [6.341, 0.927, 10.383], [4.94, 0.87, 6.475], [1.503, 1.254, 4.543], [4.144, 7.469, 2.102], [10.872, 9.848, 9.856], [4.582, 3.331, 8.871], [10.233, 3.835, 2.53], [10.507, 3.77, 5.991], [7.463, 3.013, 4.471], [9.929, 6.25, 10.749], [7.403, 8.958, 0.181], [0.92, 3.905, 9.613], [9.269, 0.453, 2.268], [4.264, 0.429, 2.758], [4.049, 9.561, 10.757], [3.626, 6.619, 9.231], [6.71, 5.634, 9.958], [5.694, 8.884, 7.78]]}}, "structure_relaxed_by_dft": {"cubic_cell_side_angstrom": 10.963, "positions_angstrom": {"Nb": [[4.968, 6.92, 5.182], [3.04, 4.181, 6.142], [8.13, 7.025, 6.137], [8.365, 3.303, 8.38]], "O": [[6.039, 9.848, 9.774], [4.701, 0.341, 0.58], [1.963, 10.304, 0.049], [2.168, 0.914, 2.412], [1.165, 4.977, 6.544], [3.273, 9.369, 2.025], [2.387, 3.115, 4.841], [3.322, 7.601, 0.04], [2.888, 0.509, 7.317], [5.954, 7.101, 3.3], [7.878, 8.226, 2.032], [4.452, 9.811, 6.389], [5.627, 7.154, 9.192], [9.168, 8.894, 6.036], [3.613, 4.936, 7.936], [8.474, 7.336, 4.249], [10.317, 3.325, 8.173], [0.031, 4.461, 0.387], [3.799, 9.021, 8.781], [6.518, 4.088, 8.398], [6.764, 5.835, 5.765], [8.421, 2.201, 2.876], [2.076, 2.806, 0.338], [6.809, 10.559, 7.287], [7.605, 7.914, 7.76], [1.991, 6.96, 2.028], [5.007, 2.231, 2.512], [9.66, 5.925, 6.567], [7.678, 10.951, 0.888], [2.232, 5.274, 10.192], [4.306, 2.864, 6.765], [3.973, 5.289, 1.943], [0.62, 1.984, 6.373], [10.814, 0.266, 3.7], [3.602, 0.759, 4.64], [1.347, 10.008, 8.431], [8.979, 4.602, 4.057], [0.875, 8.017, 5.965], [9.38, 5.689, 1.69], [0.512, 1.154, 9.821], [1.341, 10.438, 5.602], [6.481, 4.324, 3.293], [5.503, 8.456, 0.899], [10.784, 2.802, 4.245], [6.469, 8.377, 5.486], [8.558, 10.196, 3.797], [6.793, 5.354, 1.013], [0.108, 8.553, 3.116], [3.681, 7.751, 4.181], [10.329, 8.222, 8.357], [6.331, 1.622, 5.245], [5.77, 2.779, 10.795], [4.381, 7.343, 6.903], [5.215, 1.358, 8.63], [8.832, 9.775, 9.78], [4.771, 4.949, 10.263], [0.022, 5.714, 9.017], [8.028, 1.758, 9.254], [10.696, 10.476, 0.975], [8.129, 7.159, 10.455], [0.108, 7.973, 0.017], [4.136, 5.208, 5.066], [1.033, 4.496, 2.839], [2.03, 7.346, 8.102], [5.762, 10.071, 3.273], [10.614, 1.975, 1.485], [10.228, 0.145, 7.768], [2.208, 2.677, 8.533], [8.474, 3.218, 6.384], [8.609, 4.711, 9.705]], "Ta": [[7.157, 8.943, 3.694], [1.178, 1.018, 7.925], [1.231, 1.161, 0.736], [0.322, 6.882, 7.434]], "Zr": [[7.768, 5.939, 2.861], [10.678, 9.448, 4.768], [2.048, 5.109, 1.304], [2.545, 9.251, 6.967], [5.381, 3.909, 1.526], [8.668, 9.91, 7.719], [1.265, 8.792, 1.58], [6.343, 0.925, 10.353], [4.93, 0.851, 6.463], [1.489, 1.261, 4.513], [4.148, 7.469, 2.133], [10.871, 9.776, 9.85], [4.578, 3.321, 8.864], [10.228, 3.823, 2.479], [10.487, 3.778, 5.938], [7.452, 3.003, 4.451], [9.914, 6.24, 10.71], [7.388, 8.936, 0.197], [0.913, 3.879, 9.568], [9.262, 0.458, 2.251], [4.26, 0.433, 2.751], [4.037, 9.538, 10.753], [3.613, 6.604, 9.215], [6.7, 5.63, 9.952], [5.674, 8.865, 7.797]]}}, "run_times": ["melt and quench on the learned potential PET-MAD-S 1.6 (with VASP's single points, to correct its pressure), 6 runs (100 to 103 atoms): 6,651 to 7,419 s each on 4 vCPUs (AMD EPYC).", "r²SCAN+rVV10 relaxation in VASP, 6 runs (100 to 103 atoms): 560 to 1,359 s each on 16 vCPUs (AMD EPYC, Intel Xeon).", "r²SCAN response to a field in VASP, 4 runs (100 to 103 atoms): 1,219 to 3,353 s each on 16 vCPUs (AMD EPYC, Intel Xeon).", "r²SCAN+rVV10 force constants in VASP, 4 runs (100 to 103 atoms): 613 to 800 s each on 16 vCPUs (AMD EPYC).", "r²SCAN+rVV10 elastic constants in VASP, 6 runs (100 to 103 atoms): 814 to 1,686 s each on 16 vCPUs (AMD EPYC, Intel Xeon).", "HSE06 levels in VASP, 4 runs (100 to 103 atoms): 349 to 423 s each on 16 vCPUs (AMD EPYC, Intel Xeon).", "r²SCAN optical spectrum in VASP, 4 runs (100 to 103 atoms): 859 to 1,575 s each on 16 vCPUs (AMD EPYC, Intel Xeon)."]}